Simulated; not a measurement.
{"formula": "Rb2NaTi3F12", "space_group": "P2_1/m", "property": "magnetic ground state among collinear orders", "method": {"name": "r²SCAN+U (U = 1.4 eV on Ti)", "program": "dft", "known_error": "On oxides and halides with a U in our tests, it told rightly whether a magnet has a net moment or is an antiferromagnet in 158 of 184, missed measured ordered moments by 0.3 μB on average, and gave an order to 10 of 11 that really have none. Its competing phases and elements may have used any of our builds. Put on one zero, their energies agreed within 0.13 meV per atom in nine of ten, but about one magnetic run in fifty ended in another state."}, "notes": ["The moments are spins alone, and a site's is that within a sphere whose radius is about 0.4 of its atom's shortest bond.", "A label such as Ti1 counts that element's sites, in the structure's order.", "In our tests on five chlorides and bromides, the gap in r²SCAN with a U was up to 1.5 eV too narrow. We have tested no fluoride, whose gap may be several eV too narrow.", "A U can give moments to a compound with one d electron that really has none, as it does the metal SrVO₃, and VO₂, whose ions really pair."], "caution": "Some of these results are doubtful; see the notes after them.", "values": {"magnetic_order": "ferrimagnetic", "kind_of_order_is_decided_in_this_method": false, "net_moment_μB_per_formula_unit": 2.0, "magnetisation_T": 0.083, "site_moments_μB": {"Ti1": [0.7, -0.7], "Ti2": 0.7, "Ti3": 0.69}, "list_of_orders": [{"order": "the ground state's order (spins opposed in half of the Ti1–Ti3 pairs at 3.74 Å, none of the Ti2–Ti3 pairs at 3.78 Å, all of the Ti1–Ti1 pairs at 3.79 Å, half of the Ti1–Ti2 pairs at 6.13 Å, none of the Ti3–Ti3 pairs at 6.27 Å and none of the Ti2–Ti3 pairs at 6.75 Å)", "energy_meV_per_magnetic_atom": -1.1}, {"order": "spins opposed in half of the Ti1–Ti3 pairs at 3.74 Å, none of the Ti2–Ti3 pairs at 3.78 Å, all of the Ti1–Ti1 pairs at 3.79 Å, half of the Ti1–Ti2 pairs at 6.13 Å, none of the Ti3–Ti3 pairs at 6.27 Å and all of the Ti2–Ti3 pairs at 6.75 Å", "energy_meV_per_magnetic_atom": -1.1}, {"order": "spins opposed in half of the Ti1–Ti3 pairs at 3.74 Å, none of the Ti2–Ti3 pairs at 3.78 Å, all of the Ti1–Ti1 pairs at 3.79 Å, half of the Ti1–Ti2 pairs at 6.13 Å, all of the Ti3–Ti3 pairs at 6.27 Å and none of the Ti2–Ti3 pairs at 6.75 Å", "energy_meV_per_magnetic_atom": -1.1}, {"order": "parallel spins", "energy_meV_per_magnetic_atom": 0}]}, "structure": {"cell": {"a": 7.224, "b": 7.589, "c": 10.226, "beta": 92.43}, "sites": [["Rb", "2e", 0.0196, 0.25, 0.3964], ["Rb", "2e", 0.4741, 0.25, 0.1408], ["Na", "2e", 0.8, 0.25, 0.7424], ["Ti", "2a", 0, 0, 0], ["Ti", "2d", 0.5, 0, 0.5], ["Ti", "2e", 0.3169, 0.25, 0.7875], ["F", "2e", 0.0953, 0.25, 0.6838], ["F", "2e", 0.4435, 0.25, 0.4382], ["F", "2e", 0.5532, 0.25, 0.8736], ["F", "2e", 0.9131, 0.25, 0.9853], ["F", "4f", 0.1205, 0.0417, 0.166], ["F", "4f", 0.255, 0.5621, 0.4436], ["F", "4f", 0.2396, 0.0594, 0.9123], ["F", "4f", 0.4116, 0.0453, 0.6806]], "relaxed_in": "r²SCAN+U (U = 1.4 eV on Ti)", "starting_structure": "a calculated one from the Open Quantum Materials Database"}, "ground_state": {"method": "r²SCAN+U", "program": "dft", "energy_above_hull_meV_per_atom": 0}, "notes_on_the_results": {"notes": ["By their coarse meshes of k-points, the list's energies can be several meV off.", "The magnetic order is undecided, since the lowest states are too close to rank with confidence. One of them has opposed spins and no net moment, and the values are for another. Spins are opposed in half of the Ti1–Ti3 pairs at 3.74 Å and in none of the Ti2–Ti3 pairs at 3.78 Å. The pairs that F bridges at over 140° are Ti–F–Ti at 3.79 Å (143°), all opposed.", "This is the lowest state found from 30 collinear starts. The list's distances and energies, per Ti, are from rougher runs with fewer k-points, on the structure relaxed from parallel spins. With the full k-points, and relaxed only where that promised a gain, this state lies 1.1 meV per Ti below parallel spins. Relaxing this order promised next to no gain, so its structure is the one to which the parallel start relaxed. In the rougher runs, an opposed order at −0.8 meV per Ti has a gap in r²SCAN+U that is 0.34 eV wider than parallel spins'. The list leaves out further states, from −0.8 up.", "The electrons with a U may settle in several states, and this is the lowest that a search found in this cell."]}}